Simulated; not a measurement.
{"formula": "C7H3AgN2O2S", "space_group": "P2_1/c", "property": "relaxed structure and formation energy", "method": {"name": "r²SCAN+rVV10", "program": "dft", "known_error": "On molecular and organic crystals with hydrogen in our tests, none with a Hubbard U, it put 14 formation energies 0.1 eV per atom below their measured enthalpies, and made volumes 5% too small, on average. Its competing phases and elements may have used any of our builds. Put on one zero, their energies agreed within 0.13 meV per atom in nine of ten, but about one magnetic run in fifty ended in another state."}, "notes": ["The hull is built from a list of measured and predicted phases of these elements, in the same method. Most of those were relaxed by a learned potential and then loosely by DFT, which in a few left the potential's cell as it was.", "In our tests the cohesive energies of 22 transition metals missed by 0.4 eV per atom on average, and a compound carries its elements' errors in proportion.", "An organic compound can lie far above the hull and still keep, since its bonds change only over high barriers.", "The groups are judged by their atoms' distances, and leave out bonds to metals.", "A label such as C1 counts that element's sites, in the structure's order.", "The formation energy is relative to fcc Ag, graphite, O₂ molecules, N₂ molecules, H₂ molecules and orthorhombic S₈.", "Our list of phases has no other structure of this formula, so none was compared.", "r²SCAN+rVV10 puts Cu's and Ag's filled d levels too high, so such a compound's gap is typically 0.6 to 1.1 eV too narrow, and can close."], "values": {"formation_energy_eV_per_atom": -0.106, "energy_above_hull_meV_per_atom": 300, "cohesive_energy_eV_per_atom": 5.26, "band_gap_eV": 1.83, "gap_is_direct": false, "least_direct_gap_eV": 1.89, "density_g_per_cm3": 2.69, "volume_Å3_per_atom": 11.08, "magnetic_order": "none", "covalent_groups_of_non_metals_per_formula_unit": {"C7H3N2O2S": 1}, "dimensions_of_bonding": 3, "is_polar": false, "nearest_neighbours_Å": {"C–H": 1.08, "C–O": 1.26, "N–N": 1.28, "C–N": 1.37, "C–C": 1.38, "N–S": 1.7, "Ag–N": 2.3}, "neighbours": {"Ag": "2 N at 2.30 and 2.33 Å, 3 O (1 at 2.39, 1 at 2.51 and 1 at 2.68 Å) and 1 Ag at 2.92 Å", "C1": "2 O at 1.26 Å (125° apart) and 1 C at 1.49 Å", "C2, C3 and C7": "1 H at 1.08 to 1.09 Å and 2 C at 1.38 to 1.40 Å (C–C–C 118 to 122°)", "C4": "3 C (1 at 1.39, 1 at 1.40 and 1 at 1.49 Å)", "C5": "2 C at 1.40 and 1.41 Å (120° apart) and 1 S at 1.70 Å", "C6": "1 N at 1.37 Å and 2 C at 1.40 and 1.41 Å", "O1": "1 C at 1.26 Å and 1 Ag at 2.39 Å (C–O–Ag 98°)", "O2": "1 C at 1.26 Å and 2 Ag at 2.51 and 2.68 Å", "N1": "1 N at 1.28 Å, 1 S at 1.70 Å (N–N–S 113°) and 1 Ag at 2.33 Å", "N2": "1 N at 1.28 Å, 1 C at 1.37 Å (N–N–C 114°) and 1 Ag at 2.30 Å", "H1, H2 and H3": "1 C at 1.08 to 1.09 Å", "S": "1 N at 1.70 Å and 1 C at 1.70 Å (N–S–C 92°)"}, "shortest_distances_of_other_pairs_Å": {"Ag–C": 2.86}, "lowest_mixture_of_other_formulas": [{"formula": "C", "share_of_atoms": 0.375}, {"formula": "C3H3O3N3", "space_group": "C2/c", "share_of_atoms": 0.25, "formation_energy_eV_per_atom": -0.711, "structure_is_from": "the Materials Project"}, {"formula": "(NH4)2SO4", "space_group": "Pna2_1", "share_of_atoms": 0.234, "formation_energy_eV_per_atom": -0.92, "structure_is_from": "the Materials Project"}, {"formula": "Ag2S", "space_group": "P2_1/c", "share_of_atoms": 0.078, "formation_energy_eV_per_atom": -0.107, "structure_is_from": "the Materials Project"}, {"formula": "N2", "space_group": "P4_2/mnm", "share_of_atoms": 0.031, "formation_energy_eV_per_atom": -0.047, "structure_is_from": "the Materials Project"}, {"formula": "AgS2", "space_group": "Pa-3", "share_of_atoms": 0.031, "formation_energy_eV_per_atom": -0.093, "structure_is_by_analogy": true}], "energy_above_that_mixture_meV_per_atom": 300}, "structure": {"cell": {"a": 5.607, "b": 14.731, "c": 8.632, "beta": 96.2}, "sites": [["Ag", "4e", 0.2255, 0.0451, 0.0537], ["C", "4e", 0.1556, 0.5988, 0.2718], ["C", "4e", 0.3126, 0.2173, 0.4971], ["C", "4e", 0.3211, 0.125, 0.4732], ["C", "4e", 0.3386, 0.6398, 0.1799], ["C", "4e", 0.3476, 0.7338, 0.1574], ["C", "4e", 0.4779, 0.2282, 0.929], ["C", "4e", 0.5086, 0.5874, 0.1162], ["O", "4e", 0.0258, 0.6539, 0.3374], ["O", "4e", 0.1422, 0.5137, 0.2797], ["N", "4e", 0.3428, 0.6009, 0.6341], ["N", "4e", 0.4899, 0.1357, 0.9375], ["H", "4e", 0.1833, 0.2487, 0.5649], ["H", "4e", 0.196, 0.0808, 0.5242], ["H", "4e", 0.5046, 0.5149, 0.1368], ["S", "4e", 0.1793, 0.6801, 0.7201]], "relaxed_in": "r²SCAN+rVV10", "before_relaxation": {"source": "a measured one from the Crystallography Open Database", "space_group": "P2_1/c", "cell": {"a": 5.833, "b": 14.786, "c": 8.638, "beta": 93.63}, "sites": [["Ag", "4e", 0.2283, 0.0482, 0.055], ["C", "4e", 0.1501, 0.6017, 0.2753], ["C", "4e", 0.3213, 0.2172, 0.492], ["C", "4e", 0.3315, 0.1259, 0.4679], ["C", "4e", 0.3348, 0.6407, 0.1833], ["C", "4e", 0.3461, 0.7349, 0.161], ["C", "4e", 0.4826, 0.2294, 0.9252], ["C", "4e", 0.4978, 0.5889, 0.1206], ["O", "4e", 0.0238, 0.6567, 0.3375], ["O", "4e", 0.1366, 0.5176, 0.2866], ["N", "4e", 0.3421, 0.6012, 0.6351], ["N", "4e", 0.4925, 0.1364, 0.9372], ["H", "4e", 0.2098, 0.2424, 0.5511], ["H", "4e", 0.2246, 0.0881, 0.5104], ["H", "4e", 0.4962, 0.5268, 0.1369], ["S", "4e", 0.1824, 0.6797, 0.722]]}}, "measured": ["Measured at an unlisted temperature: a = 5.833 Å, b = 14.786 Å, c = 8.638 Å and β = 93.63° (Zhao and Liu, Acta Crystallographica E, 2010; COD 2226839). The relaxed volume is 4.7% smaller. In the measured cell, the relaxed fractional coordinates put every atom but H within 0.10 Å of its measured place, and every H within 0.24 Å. A measured place of H is often rough, above all where it was found with X-rays, which hardly see H and put it too near the atom that it is bonded to."], "notes_on_the_results": {"notes": ["DFT reaches this structure both by itself and after a learned potential has taken the relaxation's first steps. No distortion of lower symmetry was looked for, except any that an order of spins or orbitals brings, so the crystal may be unstable against one.", "Through its 3 O and 2 N, Ag shares an edge with 1 Ag. That count leaves out C and S.", "No moments survive from a start with parallel spins.", "The band gap is indirect, from the zone-boundary point k = (0.5, 0, 0) to Γ. The least direct gap lies at a point near k = (0.04, 0, 0.08). Here k is in the reciprocal axes of the conventional cell."]}, "run_times": {"relaxation_and_ground_state": ["The learned potential PET-MAD, first guess at the structure, which DFT may not use (64 atoms): 36 s on 4 vCPUs (AMD EPYC).", "r²SCAN+rVV10 single point, 3 runs (64 atoms): from 17 s (12 k-points, spin-polarised) to 24 s (56 k-points) on 16 vCPUs (AMD EPYC), summing to 59 s.", "r²SCAN+rVV10 relaxation, 3 runs (64 atoms, 12 k-points): from 12 s (2 steps) to 37 s (13 steps) on 16 vCPUs (AMD EPYC), summing to 83 s.", "r²SCAN+rVV10 single point with band energies, 3 runs (64 atoms, 12 k-points): from 13 s (bands at 10 k-points) to 27 s (bands at 47 k-points) on 16 vCPUs (AMD EPYC), summing to 59 s.", "Together these used 56 vCPU-minutes."]}}